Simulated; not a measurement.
{"formula": "NaMnAs", "space_group": "P4/nmm", "property": "band gap and magnetic moments under pressure", "method": {"name": "r²SCAN, from cells of slightly less and more volume with the shape and atoms relaxed, at 0 K", "program": "dft", "known_error": "In our tests of r²SCAN on nine mostly stiff crystals without moments, the gap's dE/d ln V was on average 1.0 eV from the measured one and its dE/dP 7 meV per GPa, though a soft crystal's error per GPa can be many times that, and those tests say nothing of a magnet's slopes."}, "notes": ["The remaining notes are on the crystal's structure and ground state.", "r²SCAN can choose the wrong magnetic order, or give one to a crystal that really has none."], "caution": "Some of these results are doubtful; see the notes after them.", "values": {"gap_slope_with_pressure_meV_per_GPa": -39.7, "gap_slope_with_log_volume_eV": 1.6, "least_direct_gap_slope_with_log_volume_eV": null, "log_moment_slope_with_log_volume": 0.29, "hydrostatic_bulk_modulus_GPa": 40.3}, "structure": {"origin_choice": 2, "cell": {"a": 4.178, "c": 7.042}, "sites": [["Na", "2c", 0.25, 0.25, 0.3561], ["Mn", "2a", 0.75, 0.25, 0], ["As", "2c", 0.25, 0.25, 0.7877]], "relaxed_in": "r²SCAN", "starting_structure": "a measured one from the Crystallography Open Database"}, "ground_state": {"method": "r²SCAN", "program": "dft", "energy_above_hull_meV_per_atom": 0, "band_gap_eV": 0.97, "magnetic_order": "antiferromagnetic"}, "notes_on_the_results": {"notes": ["With 2% less and more volume (steps of 0.02 in ln V), and the shape and atoms relaxed, in the same magnetic order, the pressure changes by +0.84 and −0.77 GPa, which is a bulk modulus of 40.3 GPa. Each 1% of volume changes a by 0.32% and c by 0.36%.", "The r²SCAN gap changes by −32 meV when squeezed and by +32 meV when stretched, so dE/d ln V is 1.60 eV and dE/dP is −39.7 meV per GPa.", "The least direct gap changes by +5 meV when squeezed and by −16 meV when stretched. Those make no single slope. The squeezed side alone gives a dE/d ln V of −0.25 eV and the stretched side −0.81, and neither counts as a result.", "The integral of the spin density's size, which is 1.48 μB per atom, changes by −0.60% when squeezed and by +0.57% when stretched, so d ln m/d ln V is 0.29.", "The remaining notes are on the crystal's structure and ground state.", "Without a U, the gap in r²SCAN of a compound with moments on an open d shell can be several times too narrow."]}, "run_times": {"this_property": ["r²SCAN relaxation in a fixed cell, 5 runs (6 atoms, 294 k-points, spin-polarised): from 9 s (1 step) to 17 s (4 steps) on 16 vCPUs (AMD EPYC), summing to 59 s.", "r²SCAN single point with band energies, 3 runs (6 atoms, 294 k-points, bands at 43 k-points, spin-polarised): 25 to 28 s each on 4 vCPUs (AMD EPYC), summing to 78 s.", "Together these used 21 vCPU-minutes."]}}